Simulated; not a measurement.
{"formula": "KP4N7", "space_group": "Pmn2_1", "property": "refractive index and optical absorption", "method": {"name": "r²SCAN by independent particles, moved to HSE06's gap, without excitons, local fields, phonons or spin–orbit coupling", "program": "dft", "known_error": "In our tests on 54 crystals with direct gaps over 1.2 eV, it missed the refractive index measured below the gap by 3% on average, while Abbe numbers were about a quarter too high, and absorption near the edge was often only half the measured."}, "notes": ["Coordinates of k are in the reciprocal axes of the conventional cell.", "The remaining notes are on the crystal's structure and ground state.", "The gap in r²SCAN is typically 20 to 30% too narrow, by our tests."], "values": {"refractive_index_at_long_wavelengths": 1.94, "electronic_permittivity": 3.78, "refractive_index_at_589_nm": 1.97, "refractive_index_at_589_nm_by_polarisation": {"along a": 2.0, "along b": 1.96, "along c": 1.96}, "birefringence_at_long_wavelengths": 0.04, "birefringence_at_589_nm": 0.043, "abbe_number": 47, "onset_of_direct_absorption_at_1_per_μm_eV": 5.66, "onset_above_band_gap_eV": 0.01, "onset_of_direct_absorption_at_10_per_μm_eV": 6.25, "direct_absorption_at_589_nm_per_μm": 0, "efficiency_of_an_ideal_solar_cell_0.5_μm_thick_by_direct_absorption_percent": 0.0}, "structure": {"cell": {"a": 12.15, "b": 4.957, "c": 4.668}, "sites": [["K", "2a", 0, 0.2144, 0], ["P", "4b", 0.1187, 0.6735, 0.4893], ["P", "4b", 0.2477, 0.8211, 0.0154], ["N", "2a", 0, 0.75, 0.6022], ["N", "4b", 0.1339, 0.7494, 0.1586], ["N", "4b", 0.1486, 0.366, 0.5592], ["N", "4b", 0.2152, 0.8765, 0.6616]], "relaxed_in": "r²SCAN", "starting_structure": "a calculated one from the Alexandria database"}, "ground_state": {"method": "r²SCAN", "program": "dft", "energy_above_hull_meV_per_atom": 0, "magnetic_order": "none"}, "notes_on_the_results": {"notes": ["Every transition is moved up by 0.90 eV, which makes the least direct gap 5.66 eV, as in HSE06. That is also its band gap, to within 0.02 eV.", "The transition across r²SCAN's least direct gap, at a point near k = (0, 0, 0.39), is weak: its Kane energy 2|p|²/m is 0.75 eV, as a mean over polarisations (2.2 along a, 0.00 along b and 0.00 along c). The first transition at that point whose mean Kane energy is 1 eV or more lies 0.97 eV higher.", "Some polarisation reaches 1 per μm at 5.66 eV, and at 5.87 eV all of them do, a spread of 0.21 eV. By axis, it is first reached at 5.66 eV along a, 5.83 eV along b and 5.87 eV along c.", "Up to 13 eV, the mean ε₂, smoothed by 0.1 eV, has peaks of 5.1 at 10.2 eV and 5.0 at 12.2 eV.", "The onsets share the error of HSE06's gap. In our tests on crystals other than halides to which it gave 4 to 6 eV, HSE06 missed 14 measured band gaps by 0.4 eV on average, nearly always too narrow, and 28 edges of absorption by as much, either way."]}, "run_times": {"this_property": ["HSE06 single point with band energies (24 atoms, 18 k-points, bands at 11 k-points): 9 s on 16 vCPUs (AMD EPYC).", "r²SCAN single point with independent-particle optics (24 atoms, 60 k-points, 30-point k-mesh for the optics, 129 bands, k·p interpolation between the k-points): 85 s on 4 vCPUs (Intel Xeon).", "r²SCAN single point with independent-particle optics (24 atoms, 60 k-points, 1 k-point for the optics, 43 empty bands): 56 s on 4 vCPUs (Intel Xeon).", "Together these used 12 vCPU-minutes."]}}